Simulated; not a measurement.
{"property": "adsorption energy", "adsorbate": "AlH3(NMe3)", "adsorbate_name": "trihydrido(trimethylamine)aluminium", "adsorbate_formula": "C3H12AlN", "surface": "bare C54-TiSi₂(001)", "series": ["Adsorption of compounds of Al on bare C54-TiSi₂(001), changing the ligands", "Adsorption of AlH3(NMe3) on bare silicides and aluminides, changing the compound"], "definition": "The energy of the slab with one adsorbate, less those of the relaxed clean slab and the free adsorbate, so that a negative one means binding. It has no zero-point, thermal or spin–orbit term.", "method": "Plane-wave PAW DFT, with a dipole correction and Gaussian smearing of 0.2 eV, extrapolated to none. r²SCAN+rVV10 relaxed the slabs at a cutoff of 570 eV with a shifted 2×2 mesh, and their energies are single points with a Γ-centred 3×3 mesh. rev-vdW-DF2, vdW-DF2 and optB88-vdW each relaxed the lowest structure and its references again, with no search of its own (so a looser form may be lower in it) and with the slab scaled to its own lattice, at 510 eV (570 for vdW-DF2 and optB88-vdW). The free adsorbate is in a box, at Γ with 0.01 eV of smearing, relaxed from a conformer that the learned potential OrbMol chose. The DFT code's cutoffs are the middle of a smooth edge, and its single points have its search for lower electronic states. The slab's runs have no spin.", "slab": "The slab was cut from the bulk crystal, with 4 atomic layers. The lowest 2 are held at the bulk's places. Its cell has 32 Ti and 64 Si, and one adsorbate on one side, which is 0.64 per nm².", "search": "The learned potential PET-MAD with D3 and another learned potential proposed poses from 240 starts and 48 further moves. DFT took a few steps in 10 trials, and went on to relax 4. The search was for the whole molecule, and didn't look for its reactions, whose products may lie much lower. Starts were put in contact, so a barrier may lie between the gas and a structure here.", "known_errors": "This sort of face wasn't checked against measurements. On others r²SCAN+rVV10 mostly bound small adsorbates too strongly, with mean errors of 23% for atoms, radicals and CO on bare metals, 31% for other molecules there and 41% on bare conducting compounds. Against the RPA on its own structures, on Cu, Ru, Mo and TiN, r²SCAN+rVV10 bound molecules more strongly by 0.42 eV on average (44%, in 38 cases), and atoms and radicals by 0.45 eV (12%, in 17). rev-vdW-DF2 did so by 21% and 13%. In 70 random cases, two searches that were at least as thorough as this one differed by over 0.05 eV in five (by up to 1.2 eV, or about 50%), and in a sixth only one of them found a minimum with the molecule whole. So a lower structure is missed in a few per cent or more. In 25 cases, 1.3 to 2 times the area moved the energy by 0.02 eV on average (1%), and 0.19 at most. On ten metallic faces two more held layers moved CO's and O's energies by 0.06 eV on average (2%), and by 0.13 at most.", "notes": ["This four-layer slab takes a slight (2×1) distortion, which is calculated and not a measured one.", "The energies here count from a higher, metastable form."], "adsorption_energy_eV": {"r²SCAN+rVV10": -2.32, "rev-vdW-DF2": -2.14, "vdW-DF2": null, "optB88-vdW": null}, "why_null": {"vdW-DF2": "The slab doesn't keep its form in that functional, where atoms of the clean one moved by up to 1.0 Å.", "optB88-vdW": "The slab doesn't keep its form in that functional, where atoms of the clean one moved by up to 1.0 Å."}, "agreement": "The 2 functionals agree on the sign. They span 0.18 eV, or 8% of r²SCAN+rVV10's value.", "log10_of_the_desorption_rate_per_s": {"about": "Only an estimate, which takes the binding energy for the barrier. Its prefactor of 1e16 per second is assumed, and could be off by two or three powers of ten. Each 0.1 eV of error in the energy is about another, and r²SCAN+rVV10 mostly binds too strongly, so the true rate is probably higher, and may lie outside the range. A reaction may come first.", "150 °C": {"r²SCAN+rVV10": -12, "range_over_the_functionals": [-12, -9]}, "300 °C": {"r²SCAN+rVV10": -4, "range_over_the_functionals": [-4, -3]}}, "in_r²SCAN+rVV10": {"geometry": {"about": "A bond here is a distance within 0.4 Å of the sum of two covalent radii, or 0.3 Å with H.", "binding": "2 of its H are each bonded to 1 Ti of the surface; its Al is bonded to 1 Si and 2 Ti of the surface.", "bonds_to_the_surface": {"adsorbate H (which had bonds to 1 Al) to surface Ti": {"ang": [1.85, 1.88], "bond_index_ICOBI": [0.35, 0.32]}, "adsorbate Al (which had bonds to 3 H and 1 N) to surface Ti": {"ang": [3.01, 3.01], "bond_index_ICOBI": [0.17, 0.16]}, "adsorbate Al (which had bonds to 3 H and 1 N) to surface Si": {"ang": [2.59], "bond_index_ICOBI": [0.46]}}, "height_of_its_lowest_Al_over_the_outermost_Si_and_Ti_ang": 2.13, "its_most_changed_bonds_free_and_adsorbed_ang": {"Al–H": [[1.601, 1.785], [1.602, 1.781], [1.603, 1.609]], "Al–N": [[2.04, 2.114]]}, "largest_move_in_the_slab_but_for_H_ang": {"Ti": 0.21}, "shortest_distance_to_its_periodic_images_ang": 8.0}, "parts_of_the_energy_eV": {"straining_the_slab": 0.27, "straining_the_adsorbate": 1.21, "joining_the_two_in_those_shapes": -3.8}, "rVV10's_term_within_the_whole_eV": -0.42, "bader_charges_e": {"net_on_the_adsorbate's_atoms": 0.05, "at_its_closest_bonds_before_and_after": {"adsorbate H (which had bonds to 1 Al)": [-0.78, -0.72], "surface Ti": [1.23, 1.34], "adsorbate Al (which had bonds to 3 H and 1 N)": [2.32, 2.29], "surface Si": [-0.58, -0.82]}}, "dipole_of_the_free_adsorbate_debye": 5.29, "work_function_clean_and_covered_eV": [3.84, 3.27], "d_band_centre_of_the_clean_site_from_the_fermi_level_eV": {"Ti": 0.96}, "other_relaxed_structures": [{"binding": "2 of its H are each bonded to 1 Ti of the surface; its Al is bonded to 2 Si and 2 Ti of the surface; 1 of its H is bonded to 1 Si of the surface.", "closest_bonds": ["adsorbate H (which had bonds to 1 Al) to surface Ti, 1.93 Å", "adsorbate H (which had bonds to 1 Al) to surface Ti, 1.94 Å"], "energy_from_the_same_zero_eV": -2.19}, {"binding": "2 of its H are each bonded to 1 Ti of the surface; its Al is bonded to 1 Si and 2 Ti of the surface.", "closest_bonds": ["adsorbate H (which had bonds to 1 Al) to surface Ti, 1.88 Å", "adsorbate H (which had bonds to 1 Al) to surface Ti, 1.88 Å"], "energy_from_the_same_zero_eV": -2.16}], "structure": {"about": "In Å, from the slab's nearest atom, with z along the outward normal.", "cell_ang": [[12.547, 0.0, 0.0], [-1.763, 12.492, 0.0], [0.0, 0.0, 27.0]], "adsorbate": ["Al 0.30 2.22 2.01", "H 0.96 3.86 1.82", "H -0.91 2.46 3.05", "H -0.07 0.49 1.78", "C 1.44 0.56 4.12", "N 1.69 1.91 3.57", "C 1.37 2.92 4.61", "C 3.12 2.04 3.23", "H 0.38 0.46 4.35", "H 1.71 -0.19 3.37", "H 2.04 0.41 5.02", "H 0.33 2.82 4.90", "H 2.02 2.77 5.48", "H 1.53 3.91 4.20", "H 3.73 1.92 4.13", "H 3.38 1.27 2.51", "H 3.30 3.02 2.79"], "nearest_atoms_of_the_slab": ["Ti 0.00 0.00 0.00", "Ti 0.87 4.40 0.01", "Si -1.14 2.56 -0.12", "Si 1.97 1.83 -0.10", "Ti 4.62 1.42 -0.18", "Si 3.64 3.84 -0.16", "Si 2.80 -0.59 -0.12", "Si -2.82 0.58 -0.15", "Si 0.74 -2.51 -0.12", "Si -1.96 5.00 -0.12", "Si 0.10 6.90 -0.12"]}}, "as_the_other_functionals_relaxed_it": {"rev-vdW-DF2": {"lattice_longer_by_percent": 0.6, "bond_from_its_H_to_Ti_ang": 1.86}}, "orbital_levels_from_the_vacuum_eV": {"about": "An empty level within 1.2 eV of the vacuum is left out.", "r²SCAN+rVV10": {"free_adsorbate": {"highest_filled": -6.37}}}, "runs_below": "They are those on the slab with its adsorbate, and any that ran out of memory. The references' had like inputs, and are left out with their warnings. The first steps were stopped after six on purpose, which the DFT code can call a failure.", "run_times": ["relaxations with a learned potential, and not DFT (113 atoms): 25 s on one shared H100.", "search for poses with the learned potential PET-MAD-S 1.6.0 and D3 (113 atoms): 2,265 s on 16 vCPUs (AMD EPYC).", "r²SCAN+rVV10 first steps from several poses in the DFT code, 3 runs (113 atoms): 506 to 1,331 s each on 8 vCPUs (AMD EPYC, Intel Xeon).", "r²SCAN+rVV10 relaxation, 4 runs (113 atoms): 127 to 944 s each on 8 vCPUs (AMD EPYC).", "r²SCAN+rVV10 single point, 3 runs (113 atoms): 282 to 664 s each on 16 vCPUs (AMD EPYC, Intel Xeon).", "rev-vdW-DF2 relaxation (113 atoms): 806 s on 8 vCPUs (AMD EPYC).", "rev-vdW-DF2 single point (113 atoms): 99 s on 16 vCPUs (AMD EPYC).", "vdW-DF2 relaxation (113 atoms): 1,410 s on 8 vCPUs (AMD EPYC).", "vdW-DF2 single point (113 atoms): 72 s on 16 vCPUs (AMD EPYC).", "optB88-vdW relaxation (113 atoms): 742 s on 8 vCPUs (AMD EPYC).", "optB88-vdW single point (113 atoms): 117 s on 16 vCPUs (AMD EPYC)."]}